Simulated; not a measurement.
{"formula": "Ru", "space_group": "P6_3/mmc", "property": "surface energy and work function", "of": {"face": "(1 0 -1 1)", "terminations": ["Ru, with Ru at 0.19 Å and Ru at 0.38 Å beneath it as cut", "Ru, with Ru at 0.94 Å and Ru at 1.12 Å beneath it as cut"]}, "method": {"name": "r²SCAN on a slab", "program": "dft", "known_error": "In our r²SCAN tests, work functions were 0.2 eV too low on average and up to 0.7 (37 faces of 16 crystals), and five elements' mean surface energies within 21% of measurement; compounds' are untested."}, "notes": ["The surface stress is rough: in our test on one face of a metal, it went from 0.8 to 1.9 N/m with the mesh and the thickness.", "The cut breaks 54.0 Ru–Ru (2.66 to 2.69 Å) bonds per nm², for the two new faces together.", "The slab's two sides differ, so its energy and stress are their means, and any pair of numbers is in the order of the terminations.", "The slab is bare and stoichiometric. A learned potential (PET-OMat) chose its cut and starting positions, from which r²SCAN relaxed it, with its middle held. A reconstruction may have been missed, and no other thickness was tried.", "The remaining notes are on the crystal's structure and ground state.", "A crystal with this formula and space group has been made, but this one began from another, predicted structure, and needn't have the same arrangement of atoms."], "structure": {"cell": {"a": 2.688, "c": 8.652}, "sites": [["Ru", "2a", 0, 0, 0], ["Ru", "2c", "1/3", "2/3", 0.25]], "relaxed_in": "r²SCAN", "starting_structure": "a calculated one from the Alexandria database", "slab": {"atoms": 28, "thickness_A": 15.7, "surface_cell": {"a": 2.69, "b": 9.06, "gamma": 81.5}}}, "values": {"mean_surface_energy_J_per_m2": 2.96, "work_function_eV": [4.77, 4.78], "mean_tensile_surface_stress_averaged_over_directions_N_per_m": 3.0, "outer_atoms_move_out_from_slab_middle_A": [{"Ru": -0.06}, {"Ru": -0.16}]}, "measured": ["Measured on Ru (hcp, P63/mmc): work function 4.52 eV (photoelectric).", "Measured on Ru (hexagonal close packed, P63/mmc): work function 4.71 eV."], "ground_state": {"method": "r²SCAN", "program": "dft", "energy_above_hull_meV_per_atom": 89, "magnetic_order": "none"}, "notes_on_the_results": {"notes": ["Another cut of this face gives 2.94 J/m².", "The remaining notes are on the crystal's structure and ground state.", "Another structure of this formula, a measured one (COD 9017842) in space group P6_3/mmc too but with its atoms arranged differently, lies 88 meV per atom below the crystal."]}, "run_times": {"this_property": ["The learned potential PET-OMat, first guess at the structure, which DFT may not use (4 atoms): 6 s on 4 vCPUs (AMD EPYC).", "The learned potential PET-OMat, screening and relaxations of candidate slabs, 3 runs (at most 112 atoms): from 39 s (1 face) to 82 s (14 faces) on 16 vCPUs (AMD EPYC), summing to 2.7 min.", "r²SCAN relaxation in a fixed cell (8 atoms, 196 k-points, cell with vacuum, 6 steps): 22 s on 4 vCPUs (AMD EPYC).", "r²SCAN relaxation in a fixed cell, 3 runs (cell with vacuum, 6 steps): from 37 s (28 atoms, 70 k-points) to 1.9 min (56 atoms, 42 k-points) on 16 vCPUs (AMD EPYC), summing to 4.3 min.", "r²SCAN single point, 5 runs: from 7 s (4 atoms, 3,528 k-points) to 2.0 min (8 atoms, 2,436 k-points) on 4 vCPUs (AMD EPYC), summing to 3.6 min.", "r²SCAN single point, 3 runs (cell with vacuum): from 53 s (28 atoms, 147 k-points) to 2.1 min (28 atoms, 126 k-points) on 16 vCPUs (AMD EPYC), summing to 4.8 min.", "Together these used 3.4 vCPU-hours.", "These runs were for 4 cuts of its faces together."]}}